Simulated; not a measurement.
{"title": "Infrared bands before and after a step. Co-reactant's ligand exchange, on α-cristobalite SiO₂(101) with 4.9 single silanols per nm²: first HfCl₄ binds at O–H and loses Cl as HCl; and in this step HCOOH replaces the grafted group's Cl with O₂CH, releasing HCl", "sort": "co-reactant's ligand exchange", "process": "Steps of this sort occur in a co-reactant's half-cycle of atomic layer deposition. These molecules and this surface are one of many combinations that were calculated for comparison, and need not be a working process.", "equation": "O–HfCl₃* + HCOOH → O–HfCl₂(O₂CH)* + HCl", "notation": "A star marks what is bound to the surface. The atoms before a grafted atom count the surface's hydrogens that its ligands have taken, and it may be bonded to more.", "surface": "α-cristobalite SiO₂(101) with 4.9 single silanols per nm², carrying the product of O–H* + HfCl₄ → O–HfCl₃* + HCl. Its Hf atom is bonded to one O and one OH of the face's own", "molecules": ["HfCl₄, hafnium tetrachloride", "HCOOH, formic acid", "HCl, hydrogen chloride"], "series": [{"series": "on α-cristobalite SiO₂(101) with 4.9 single silanols per nm²: first MCl₄ binds at O–H and loses Cl as HCl; and in this step HCOOH replaces the grafted group's Cl with O₂CH, releasing HCl", "what_changes": "the central atom M", "here": "Hf"}, {"series": "on α-cristobalite SiO₂(101) with 4.9 single silanols per nm²: first HfL₄ binds at O–H and loses L as HL; and in this step HCOOH replaces the grafted group's L with O₂CH, releasing HL", "what_changes": "the ligand L", "here": "Cl"}, {"series": "on α-cristobalite SiO₂(101) with 4.9 single silanols per nm²: first HfCl₄ binds at O–H and loses Cl as HCl; and in this step HY replaces the grafted group's Cl with Y, releasing HCl", "what_changes": "the molecule HY", "here": "HCOOH"}], "method": {"structures": "The slab was cut from the bulk crystal, with two sheets of tetrahedra. Its lowest layers are held at the bulk's places, and their cut bonds are capped with H. Its top was annealed with the learned potential PET-MAD-S 1.6, and r²SCAN+rVV10 then chose among several forms. The cell has r²SCAN+rVV10's own lattice constants. A learned potential (or in a few steps a rule) proposed the step's product, and r²SCAN+rVV10 in our DFT code relaxed it and the surface before the step. Lower forms may exist. The periodic cell is 12.86 by 12.86 Å at 99°, with about 10 Å of vacuum along z. For this record each method relaxed all but the 40 held atoms again, in that same cell, by our quasi-Newton optimiser on VASP's forces, to 0.015 eV/Å unless a doubt says otherwise.", "dft": "Plane-wave PAW DFT in VASP 6.6.1, with a cutoff of 520 eV, the Γ point alone, Gaussian smearing of 0.01 eV, a dipole correction, and no spin unless a note says so. A value is r²SCAN+rVV10's unless it names another method.", "vibrations": "Each method's force constants are from central differences of its forces, at ±0.03 Å, or ±0.015 Å for an H on C, N, O, F or another H. Only the atoms whose positions are listed move: the added and the reacting groups, some other groups whose bond to H the step stretches, shortens or turns, and some of the atoms that hold them. The others are held in place, and atoms that a translation of the slab relates share their constants.", "bands": "A band gathers nearby modes with one assignment, and gives their summed intensity and their mean wavenumber, weighted by the intensities of r²SCAN+rVV10's modes. Another method's modes, and those with every moving H replaced by D, are matched by overlap, and left out where that is poor. Modes under 300 cm⁻¹ aren't given, nor the slab's own, nor most that are dark because like groups move out of phase. A band's coupling is the kinetic energy that the held neighbours would have as free masses, as a share of its own. It's stated from 4%, where the band is less sure, and the band is left out from 8%, or from 30% for a ligand's own motion. Some that are given still lie among the slab's own phonons, and would mix with them.", "assignments": "Our code makes the assignments, by each bond's share of the potential energy and the bends' kinetic energies. Shares are rough for bends, and for bonds in a ring or a bridge, so a name with a share under half is unsure too. “On” lists a group's bonded neighbours, and a dash says nothing of a bond's order. Symmetric and antisymmetric compare a bridge's bonds to like atoms, and otherwise the like bonds of the atom that is named first. A skeletal bend changes the directions of the named atom's bonds to heavy atoms. Its share is scaled down above 1100 cm⁻¹, where such motion is mostly recoil. A group is called hydrogen-bonded if its H points towards a C, N, O or F within 2.2 Å, and weakly so within 2.6 Å. Those limits are 2.3 and 2.9 Å for a heavier chalcogen or halogen, and 1.8 and 2.05 Å for a hydride. A force constant is the Cartesian one between the bond's two atoms, along the bond, and not a valence one.", "intensities": "An intensity is the usual double-harmonic one, per mole of cells, for only the named directions of the field. The normal one is from the slope of the whole cell's dipole, so it includes the slab's screening, and is that for a field in the vacuum. That slope is found from the forces in fields of ±0.1 V/Å in PBEsol, and otherwise from the displacements. The in-plane one sums both directions, from PBEsol's Born charges by perturbation theory, with no dipole correction. These are rough on so few k-points, and what their sum misses zero by is taken off the slab's own heavy atoms. ", "anharmonicity": "“With anharmonicity” is an estimate for stretches of H, which takes each bond as a Morse oscillator whose exponent is from DFT's forces at ±0.06 Å, with one exponent for all of a carbon's H. It's rough for hydrogen-bonded groups."}, "known_errors": ["Against 27 measured bands of groups on oxides and nitrides, mostly as powders or films, r²SCAN+rVV10's wavenumbers (with anharmonicity for stretches of H, and otherwise harmonic) are a median 1.5% off, or 27 cm⁻¹, with 11 too high. 25 are within 6%, and the worst is 9% off. Of 24 differences of 20 cm⁻¹ or more between like bands, 19 have the right sign, and their median error is 60%. 2 more measured bands couldn't be matched with a calculated one. 1 hadn't finished, and couldn't turn the verdict. That missed our marks, which were a median of 2.5%, nine in ten within 6%, four signs in five, and differences to 50%.", "Intensities weren't checked on surfaces. In 21 measured bands of 8 small gases, r²SCAN+rVV10's are a median 18% off, and lie between 0.7 and 1.6 times the measured ones, which are themselves unsure by 10 to 20%.", "The former's intensities of over 10 km/mol changed by a median of under 1% (at most 87%).", "The former's intensities of over 10 km/mol changed by a median 3% (at most 25%).", "Wavenumbers are unscaled, and are for this one structure at rest, with its periodic images moving in phase. Overtones, Fermi resonances, line widths, temperature, other conformers and sites, and coupling to groups that are held are all left out."], "before_the_step": {"moving_atoms": "HfSi₅H₄O₅Cl₃", "modes_given": "14 of 54", "bands": [{"assignment": "O–H stretch of weakly hydrogen-bonded OH on Si", "at": "O97 O106", "modes": 2, "harmonic_per_cm": {"r²SCAN+rVV10": 3780, "rev-vdW-DF2": 3644, "PBEsol": 3598}, "range_per_cm": [3776, 3783], "with_anharmonicity_per_cm": 3589, "harmonic_with_D_per_cm": 2754, "bond_Å": {"r²SCAN+rVV10": 0.963, "rev-vdW-DF2": 0.974, "PBEsol": 0.978}, "force_constant_eV_per_Å2": 49.1, "hydrogen_bond": "2.54 Å from H to Cl or O"}, {"assignment": "O–H stretch of hydrogen-bonded OH on Si", "at": "O105", "modes": 1, "harmonic_per_cm": {"r²SCAN+rVV10": 3634, "rev-vdW-DF2": 3487, "PBEsol": 3441}, "with_anharmonicity_per_cm": 3417, "harmonic_with_D_per_cm": 2647, "bond_Å": {"r²SCAN+rVV10": 0.969, "rev-vdW-DF2": 0.981, "PBEsol": 0.985}, "force_constant_eV_per_Å2": 45.3, "hydrogen_bond": "2.26 Å from H to Cl"}, {"assignment": "O–H stretch of hydrogen-bonded OH on Hf and Si", "at": "O104", "modes": 1, "harmonic_per_cm": {"r²SCAN+rVV10": 3537, "rev-vdW-DF2": 3392, "PBEsol": 3267}, "with_anharmonicity_per_cm": 3326, "harmonic_with_D_per_cm": 2576, "normal_intensity_km_per_mol": {"r²SCAN+rVV10": 0.1, "rev-vdW-DF2": 0.4, "PBEsol": 1.7}, "bond_Å": {"r²SCAN+rVV10": 0.978, "rev-vdW-DF2": 0.99, "PBEsol": 0.998}, "force_constant_eV_per_Å2": 42.9, "hydrogen_bond": "2.15 Å from H to O"}, {"assignment": "bend of OH on Hf and Si", "at": "O104", "modes": 1, "harmonic_per_cm": {"r²SCAN+rVV10": 1136, "rev-vdW-DF2": 1124, "PBEsol": 1152}, "harmonic_with_D_per_cm": 870}, {"assignment": "Si–O stretch of O on Hf and Si", "at": "O98", "share_percent": 53, "mixed_with": "Hf–O stretch of O on Hf and Si (26%)", "modes": 1, "harmonic_per_cm": {"r²SCAN+rVV10": 1031, "rev-vdW-DF2": 999, "PBEsol": 1010}, "harmonic_with_D_per_cm": 1033, "bond_Å": {"r²SCAN+rVV10": 1.62, "rev-vdW-DF2": 1.631, "PBEsol": 1.629}, "force_constant_eV_per_Å2": 23.5}, {"assignment": "Si–O stretch of OH on Si", "at": "O105 O106", "share_percent": 70, "mixed_with": "motion of the slab's own bonds (19%)", "modes": 2, "harmonic_per_cm": {"r²SCAN+rVV10": 983, "rev-vdW-DF2": 958, "PBEsol": 970}, "range_per_cm": [967, 988], "by_field_per_cm": {"normal": 973, "in_plane": 984}, "harmonic_with_D_per_cm": 959, "normal_intensity_km_per_mol": {"r²SCAN+rVV10": 18, "rev-vdW-DF2": 2.8, "PBEsol": 4.5}, "in_plane_intensity_km_per_mol": {"PBEsol": 170}, "bond_Å": {"r²SCAN+rVV10": 1.615, "rev-vdW-DF2": 1.629, "PBEsol": 1.623}, "force_constant_eV_per_Å2": 28.7}, {"assignment": "Si–O stretch of OH on Si", "at": "O97", "share_percent": 72, "mixed_with": "motion of the slab's own bonds (20%)", "modes": 1, "harmonic_per_cm": {"r²SCAN+rVV10": 930, "rev-vdW-DF2": 903, "PBEsol": 911}, "harmonic_with_D_per_cm": 908, "bond_Å": {"r²SCAN+rVV10": 1.634, "rev-vdW-DF2": 1.647, "PBEsol": 1.643}, "force_constant_eV_per_Å2": 25.3}, {"assignment": "bend of OH on Si", "at": "O105", "share_percent": 57, "mixed_with": "Si–O stretch of OH on Si (27%)", "modes": 1, "harmonic_per_cm": {"r²SCAN+rVV10": 912, "rev-vdW-DF2": 895, "PBEsol": 906}}, {"assignment": "bend of OH on Si", "at": "O97 O106", "share_percent": 65, "mixed_with": "motion of the slab's own bonds (16%); Si–O stretch of OH on Si (16%)", "coupling_percent": 5, "modes": 2, "harmonic_per_cm": {"r²SCAN+rVV10": 863, "rev-vdW-DF2": 847, "PBEsol": 847}, "range_per_cm": [858, 875], "by_field_per_cm": {"normal": 874, "in_plane": 861}, "normal_intensity_km_per_mol": {"r²SCAN+rVV10": 110, "rev-vdW-DF2": 100, "PBEsol": 110}}, {"assignment": "Si–O stretch of OH on Hf and Si", "at": "O104", "coupling_percent": 4, "modes": 1, "harmonic_per_cm": {"r²SCAN+rVV10": 829, "rev-vdW-DF2": 799, "PBEsol": 807}, "harmonic_with_D_per_cm": 809, "normal_intensity_km_per_mol": {"r²SCAN+rVV10": 30, "rev-vdW-DF2": 31, "PBEsol": 27}, "bond_Å": {"r²SCAN+rVV10": 1.675, "rev-vdW-DF2": 1.688, "PBEsol": 1.685}, "force_constant_eV_per_Å2": 18.7}, {"assignment": "torsion of OH on Si", "at": "O105", "modes": 1, "harmonic_per_cm": {"r²SCAN+rVV10": 509, "rev-vdW-DF2": 501, "PBEsol": 529}, "harmonic_with_D_per_cm": 369}], "strongest_left_out_for_their_coupling": ["torsion of OH on Si", "skeletal bend at Hf on three Cl and two O", "antisymmetric Hf–Cl stretch of Cl on Hf", "Hf–Cl stretch of Cl on Hf", "bend of OH on Hf and Si"], "agreement": "rev-vdW-DF2's wavenumbers lie a mean 2.8% below r²SCAN+rVV10's, and it agrees on the order of 17 of 17 pairs of bands 20 to 200 cm⁻¹ apart. PBEsol's wavenumbers lie a mean 2.1% below r²SCAN+rVV10's, and it agrees on the order of 17 of 17 pairs of bands 20 to 200 cm⁻¹ apart."}, "after_the_step": {"moving_atoms": "HfSi₅CH₅O₇Cl₂", "modes_given": "19 of 63", "bands": [{"assignment": "O–H stretch of OH on Si", "at": "O106", "modes": 1, "harmonic_per_cm": {"r²SCAN+rVV10": 3822, "rev-vdW-DF2": 3682, "PBEsol": 3633}, "with_anharmonicity_per_cm": 3635, "harmonic_with_D_per_cm": 2783, "bond_Å": {"r²SCAN+rVV10": 0.961, "rev-vdW-DF2": 0.973, "PBEsol": 0.976}, "force_constant_eV_per_Å2": 50.1}, {"assignment": "O–H stretch of hydrogen-bonded OH on Si", "at": "O97", "modes": 1, "harmonic_per_cm": {"r²SCAN+rVV10": 3693, "rev-vdW-DF2": 3551, "PBEsol": 3474}, "with_anharmonicity_per_cm": 3488, "harmonic_with_D_per_cm": 2690, "bond_Å": {"r²SCAN+rVV10": 0.967, "rev-vdW-DF2": 0.978, "PBEsol": 0.984}, "force_constant_eV_per_Å2": 46.7, "hydrogen_bond": "2.30 Å from H to Cl"}, {"assignment": "O–H stretch of weakly hydrogen-bonded OH on Hf and Si", "at": "O104", "share_percent": 59, "mixed_with": "O–H stretch of hydrogen-bonded OH on Si (41%)", "modes": 1, "harmonic_per_cm": {"r²SCAN+rVV10": 3613, "rev-vdW-DF2": 3468}, "with_anharmonicity_per_cm": 3406, "harmonic_with_D_per_cm": 2632, "bond_Å": {"r²SCAN+rVV10": 0.974, "rev-vdW-DF2": 0.986, "PBEsol": 0.996}, "force_constant_eV_per_Å2": 44.6, "hydrogen_bond": "2.34 Å from H to O"}, {"assignment": "O–H stretch of hydrogen-bonded OH on Si", "at": "O105", "share_percent": 60, "mixed_with": "O–H stretch of weakly hydrogen-bonded OH on Hf and Si (40%)", "modes": 1, "harmonic_per_cm": {"r²SCAN+rVV10": 3611, "rev-vdW-DF2": 3455}, "with_anharmonicity_per_cm": 3400, "harmonic_with_D_per_cm": 2629, "bond_Å": {"r²SCAN+rVV10": 0.971, "rev-vdW-DF2": 0.983, "PBEsol": 0.99}, "force_constant_eV_per_Å2": 44.6, "hydrogen_bond": "1.82 Å from H to O"}, {"assignment": "C–H stretch of CH on two O", "at": "C117", "modes": 1, "harmonic_per_cm": {"r²SCAN+rVV10": 3067, "rev-vdW-DF2": 2987, "PBEsol": 2993}, "with_anharmonicity_per_cm": 2938, "harmonic_with_D_per_cm": 2275, "normal_intensity_km_per_mol": {"r²SCAN+rVV10": 3.1, "rev-vdW-DF2": 2.9, "PBEsol": 2.9}, "in_plane_intensity_km_per_mol": {"PBEsol": 29}, "bond_Å": {"r²SCAN+rVV10": 1.097, "rev-vdW-DF2": 1.106, "PBEsol": 1.108}, "force_constant_eV_per_Å2": 29.4}, {"assignment": "antisymmetric O–C stretch of CH on two O", "at": "C117", "modes": 1, "harmonic_per_cm": {"r²SCAN+rVV10": 1586, "rev-vdW-DF2": 1541, "PBEsol": 1564}, "harmonic_with_D_per_cm": 1565, "normal_intensity_km_per_mol": {"r²SCAN+rVV10": 77, "rev-vdW-DF2": 68, "PBEsol": 66}, "in_plane_intensity_km_per_mol": {"PBEsol": 200}, "bond_Å": {"r²SCAN+rVV10": 1.255, "rev-vdW-DF2": 1.263, "PBEsol": 1.26}, "force_constant_eV_per_Å2": 50.2}, {"assignment": "symmetric O–C stretch of CH on two O", "at": "C117", "share_percent": 44, "mixed_with": "bend of CH on two O (43%)", "modes": 1, "harmonic_per_cm": {"r²SCAN+rVV10": 1383, "rev-vdW-DF2": 1341, "PBEsol": 1354}, "harmonic_with_D_per_cm": 1330, "normal_intensity_km_per_mol": {"r²SCAN+rVV10": 13, "rev-vdW-DF2": 20, "PBEsol": 30}, "in_plane_intensity_km_per_mol": {"PBEsol": 95}, "bond_Å": {"r²SCAN+rVV10": 1.273, "rev-vdW-DF2": 1.28, "PBEsol": 1.277}, "force_constant_eV_per_Å2": 44.3}, {"assignment": "bend of CH on two O", "at": "C117", "share_percent": 51, "mixed_with": "O–C stretch of CH on two O (34%)", "modes": 1, "harmonic_per_cm": {"r²SCAN+rVV10": 1309, "rev-vdW-DF2": 1266, "PBEsol": 1263}, "harmonic_with_D_per_cm": 986, "normal_intensity_km_per_mol": {"r²SCAN+rVV10": 64, "rev-vdW-DF2": 50, "PBEsol": 36}, "in_plane_intensity_km_per_mol": {"PBEsol": 45}}, {"assignment": "bend of OH on Hf and Si", "at": "O104", "modes": 1, "harmonic_per_cm": {"r²SCAN+rVV10": 1119, "rev-vdW-DF2": 1105, "PBEsol": 1152}, "harmonic_with_D_per_cm": 865}, {"assignment": "bend of CH on two O", "at": "C117", "modes": 1, "harmonic_per_cm": {"r²SCAN+rVV10": 1057, "rev-vdW-DF2": 1014, "PBEsol": 1015}, "harmonic_with_D_per_cm": 899, "normal_intensity_km_per_mol": {"r²SCAN+rVV10": 0.0, "rev-vdW-DF2": 0.3, "PBEsol": 6.3}}, {"assignment": "Si–O stretch of O on Hf and Si", "at": "O98", "share_percent": 54, "mixed_with": "Hf–O stretch of O on Hf and Si (22%); motion of the slab's own bonds (16%)", "modes": 1, "harmonic_per_cm": {"r²SCAN+rVV10": 1030, "rev-vdW-DF2": 997, "PBEsol": 1010}, "harmonic_with_D_per_cm": 1031, "bond_Å": {"r²SCAN+rVV10": 1.617, "rev-vdW-DF2": 1.629, "PBEsol": 1.626}, "force_constant_eV_per_Å2": 24.1}, {"assignment": "bend of OH on Si", "at": "O105", "share_percent": 66, "mixed_with": "Si–O stretch of OH on Si (20%)", "modes": 1, "harmonic_per_cm": {"r²SCAN+rVV10": 1004, "rev-vdW-DF2": 995, "PBEsol": 1018}, "normal_intensity_km_per_mol": {"r²SCAN+rVV10": 0.1, "rev-vdW-DF2": 29, "PBEsol": 19}}, {"assignment": "Si–O stretch of OH on Si", "at": "O97 O105 O106", "share_percent": 73, "mixed_with": "motion of the slab's own bonds (17%)", "modes": 3, "harmonic_per_cm": {"r²SCAN+rVV10": 960, "rev-vdW-DF2": 931, "PBEsol": 945}, "range_per_cm": [947, 983], "by_field_per_cm": {"normal": 954, "in_plane": 962}, "harmonic_with_D_per_cm": 947, "bond_Å": {"r²SCAN+rVV10": 1.619, "rev-vdW-DF2": 1.632, "PBEsol": 1.628}, "force_constant_eV_per_Å2": 28.0}, {"assignment": "bend of OH on Si", "at": "O97 O106", "share_percent": 64, "mixed_with": "motion of the slab's own bonds (17%); Si–O stretch of OH on Si (17%)", "coupling_percent": 4, "modes": 2, "harmonic_per_cm": {"r²SCAN+rVV10": 868, "rev-vdW-DF2": 850, "PBEsol": 862}, "range_per_cm": [860, 870]}, {"assignment": "skeletal bend at O on C and Hf", "at": "O116 O118", "share_percent": 61, "mixed_with": "skeletal bend at Hf on two Cl and four O (18%)", "modes": 1, "harmonic_per_cm": {"r²SCAN+rVV10": 834, "rev-vdW-DF2": 807, "PBEsol": 813}, "harmonic_with_D_per_cm": 826, "normal_intensity_km_per_mol": {"r²SCAN+rVV10": 0.9, "rev-vdW-DF2": 1.8, "PBEsol": 1.0}}, {"assignment": "Si–O stretch of OH on Hf and Si", "at": "O104", "modes": 1, "harmonic_per_cm": {"r²SCAN+rVV10": 818, "rev-vdW-DF2": 788, "PBEsol": 800}, "harmonic_with_D_per_cm": 800, "bond_Å": {"r²SCAN+rVV10": 1.679, "rev-vdW-DF2": 1.693, "PBEsol": 1.688}, "force_constant_eV_per_Å2": 18.3}], "strongest_left_out_for_their_coupling": ["Hf–Cl stretch of Cl on Hf", "symmetric Hf–Cl stretch of Cl on Hf", "bend of OH on Hf and Si", "Hf–O stretch of O on C and Hf", "torsion of OH on Si", "skeletal bend at Hf on two Cl and four O"], "agreement": "rev-vdW-DF2's wavenumbers lie a mean 3.1% below r²SCAN+rVV10's, and it agrees on the order of 26 of 26 pairs of bands 20 to 200 cm⁻¹ apart. PBEsol's wavenumbers lie a mean 2.1% below r²SCAN+rVV10's, and it agrees on the order of 22 of 24 pairs of bands 20 to 200 cm⁻¹ apart."}, "difference_spectrum": {"about": "r²SCAN+rVV10's harmonic spectrum of the moving groups alone, after the step less before, for a field along the normal, with Gaussian lines 20 cm⁻¹ wide at half height. These are its largest peaks above 1090 cm⁻¹ that come from the bands given, each as the km/mol of one line of the same height. A band that only shifts makes a loss beside a gain, though one of the two can be too low or too weak to be listed. Gases aren't included. Nor are any groups that were held, whose intensities can change by as much or more, as an adsorbate screens or turns them.", "peaks": [{"per_cm": 3822, "mostly": "O–H stretch of OH on Si"}, {"per_cm": 3777, "mostly": "O–H stretch of weakly hydrogen-bonded OH on Si"}, {"per_cm": 3693, "mostly": "O–H stretch of hydrogen-bonded OH on Si"}, {"per_cm": 3635, "mostly": "O–H stretch of hydrogen-bonded OH on Si"}, {"per_cm": 3611, "mostly": "O–H stretch of hydrogen-bonded OH on Si"}, {"per_cm": 3067, "gain": 3.1, "mostly": "C–H stretch of CH on two O"}, {"per_cm": 1586, "gain": 77, "mostly": "antisymmetric O–C stretch of CH on two O"}, {"per_cm": 1383, "gain": 13, "mostly": "symmetric O–C stretch of CH on two O"}, {"per_cm": 1309, "gain": 64, "mostly": "bend of CH on two O"}, {"per_cm": 1138, "mostly": "bend of OH on Hf and Si"}, {"per_cm": 1117, "mostly": "bend of OH on Hf and Si"}], "held_groups": "By PBEsol's forces in fields of ±0.1 V/Å, and with each bond as a local mode, the held bonds' stretches' summed normal intensity goes from 30 to 29 km/mol for 3 O–H."}, "run_times": ["r²SCAN+rVV10 relaxation in VASP, after a rough warm-up in PBEsol, 2 runs (115 to 118 atoms): 1,047 to 2,638 s each on 32 vCPUs (AMD EPYC).", "r²SCAN+rVV10 force constants and dipole derivatives by finite differences in VASP, after a rough warm-up in PBEsol, 19 runs (115 to 118 atoms): 1,103 to 10,712 s each on 32 vCPUs (AMD EPYC, Intel Xeon).", "rev-vdW-DF2 relaxation in VASP, after a rough warm-up in PBEsol, 2 runs (115 to 118 atoms): 2,046 to 2,484 s each on 16 vCPUs (AMD EPYC, Intel Xeon).", "rev-vdW-DF2 force constants and dipole derivatives by finite differences in VASP, after a rough warm-up in PBEsol, 17 runs (115 to 118 atoms): 1,202 to 9,133 s each on 16 vCPUs (AMD EPYC).", "PBEsol relaxation in VASP, after a rough warm-up in PBEsol, 2 runs (115 to 118 atoms): 1,551 to 2,262 s each on 16 vCPUs (AMD EPYC).", "PBEsol force constants and dipole derivatives by finite differences in VASP, after a rough warm-up in PBEsol, 17 runs (115 to 118 atoms): 564 to 4,810 s each on 16 vCPUs (AMD EPYC, Intel Xeon).", "PBEsol Born charges by perturbation theory in VASP, after a rough warm-up in PBEsol, 2 runs (115 to 118 atoms): 6,594 to 13,859 s each on 16 vCPUs (AMD EPYC, Intel Xeon).", "PBEsol forces in two fields along the normal in VASP, after a rough warm-up in PBEsol, 2 runs (115 to 118 atoms): 295 to 319 s each on 16 vCPUs (AMD EPYC)."]}